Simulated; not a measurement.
{"material": "amorphous SiO₂/largely crystalline HfO₂ with an oxide layer of 50% In and 50% Zr", "family": "dipole layers between amorphous silica and largely crystalline hafnia", "design": {"dopant": "Zr", "codopant": "In", "share": 50}, "added_cations_1e14_per_cm2": {"In": 3.63, "Zr": 3.63}, "method": "Learned potentials made this structure. NEP89 quenched the two films, and PET-MAD relaxed them, and then, with every mass set to 25 u, melted the middle of the stack at 5000 K, held it at 3200 K for 4.5 ps, cooled it to 1400 K in 9 ps and then to 100 K, and relaxed it. r²SCAN at 500 eV (PAW, Γ point, dipole correction) then relaxed it for up to 12 steps, towards 0.12 eV/Å. Atoms tagged 0 stayed where the potentials put them, and those tagged 2 moved as one body. The undoped stacks' and crystalline oxides' values were calculated beforehand in the DFT code, with the same PAW files. A threshold shift is the vacuum step of a blank, which is the same stack with a layer of HfO₂, less this stack's.", "check_against_measurements": "This method missed its check: for six elements, differences between mean shifts were 0.32 V off, where 0.25 was allowed and predicting no change gives 0.44. That supports a large change's direction, and not its size. The other quantities are unchecked. No measured shift was compared for In. No measured shift was compared for Zr.", "limits": "There is no silicon channel, gate metal or fixed charge, and the layer was put at the interface by hand. The potentials have no explicit long-range electrostatics. PET-MAD's energies favour large dipoles more than r²SCAN's do, so it probably exaggerates differences between layers. The slab's free faces can set its gap. The melt's height is fixed by an assumed volume for each oxide, which the added thickness mostly repeats.", "note": "This is one small glass. Its step scatters from glass to glass by 0.6 to 1.2 V, depending on the layer, so only the mean of many is a prediction. A state's shares are as the DFT code divides it among the atoms, and another division would give other shares.", "zero_of_the_shifts": "The blank only adds HfO₂ to HfO₂, which should shift nothing, yet its vacuum step lies 0.26 ± 0.05 V from that of the stack with no layer, for an unknown cause. So the zero of these shifts is unsure by about that much, and those from the blank were mostly more negative than the measured ones. This layer's mean shift is negative from the blank and positive from the stack with no layer, so the calculation doesn't show which way it moves a threshold.", "threshold_shift_of_all_cells_V": {"mean": -0.121, "standard_error": 0.066, "cells": 128, "mean_from_the_stack_with_no_layer": 0.144}, "r2SCAN": {"vacuum_step_hafnia_less_silica_eV": -1.456, "slab_gap_eV": 3.979, "highest_filled_state_shares": {"O": 0.95, "Si": 0.02, "Hf": 0.02, "Zr": 0.01, "In": 0.0}, "lowest_empty_state_shares": {"O": 0.53, "Si": 0.0, "Hf": 0.16, "Zr": 0.07, "In": 0.24}, "threshold_shift_V": -0.221, "largest_force_left_eV_per_angstrom": 0.118, "dopants": {"In": {"effective_coordination_number": 5.11, "oxygen_bond_angstrom": 2.14, "share_of_its_oxygens_on_Si": 0.15, "share_of_its_oxygens_on_Hf": 0.85}, "Zr": {"effective_coordination_number": 4.53, "oxygen_bond_angstrom": 2.027, "share_of_its_oxygens_on_Si": 0.59, "share_of_its_oxygens_on_Hf": 0.35}}, "Si_O_Si_bridges": 41, "oxygens_on_one_Si": 14, "O_O_bonds": 0}, "structure_from_the_learned_potentials": {"cell_angstrom": [10.5, 10.5, 29.0], "elements": "O O O O Si O O Si Si Si O O Si O O O O Si Si O O O O O Si Si O Si O O O O O Si Si Si O Si Si Si Si O O O O O O Si O O O O O O O O O O Si Si Si O O Si O O Si O O O Si O O O Hf O O Hf O O O Hf O O Hf O Hf Hf O O O O Hf Hf Hf O O O Hf Hf O O O O O O O Hf Hf Hf Hf O O Hf Hf O O O O Hf O O Hf Hf O Hf O Hf O O O Hf O O O O O O Hf O O O O O Zr O O O In O O O O In O Zr O O In Zr In O Zr O O O", "tags": "0100101111100111011011101001101010000000011100100110101000010000011011102121121212222122211211122112222222111111122211111211211212121212222212111111111111111111111111", "positions_angstrom": [[6.782, 2.084, 7.414], [9.611, 8.552, 10.549], [2.41, 1.189, 8.211], [6.141, 0.869, 5.174], [1.009, 6.001, 12.131], [6.708, 7.78, 6.442], [3.828, 5.292, 14.627], [9.306, 2.364, 11.104], [9.986, 5.107, 9.69], [4.95, 6.421, 14.496], [2.98, 3.426, 12.238], [4.824, 8.987, 5.295], [7.979, 6.825, 6.861], [4.223, 9.759, 12.837], [4.651, 5.709, 10.234], [0.749, 5.601, 10.583], [10.348, 5.186, 8.096], [2.88, 0.282, 9.5], [8.432, 7.621, 9.818], [9.706, 1.882, 7.816], [2.656, 1.345, 10.713], [7.338, 6.2, 18.115], [8.74, 6.052, 10.165], [5.014, 4.557, 7.611], [6.518, 1.536, 11.335], [10.426, 5.354, 6.48], [1.465, 5.712, 6.029], [2.576, 9.649, 13.101], [2.082, 9.397, 9.258], [2.702, 5.34, 8.306], [9.669, 3.595, 10.134], [10.083, 3.88, 5.924], [7.721, 2.555, 11.547], [9.359, 0.531, 8.651], [7.016, 2.098, 5.801], [4.957, 0.007, 5.902], [5.346, 5.989, 5.352], [6.513, 0.741, 8.271], [1.21, 9.049, 7.934], [5.143, 7.518, 5.962], [9.977, 2.309, 6.27], [4.452, 7.734, 15.288], [1.544, 9.338, 11.872], [0.739, 4.94, 13.292], [9.336, 6.486, 5.985], [7.905, 10.429, 8.29], [4.38, 10.269, 9.815], [2.366, 6.455, 7.179], [0.948, 1.643, 5.935], [3.82, 2.543, 15.008], [6.323, 1.261, 9.766], [7.331, 5.355, 7.05], [0.148, 7.308, 12.546], [8.602, 1.874, 5.461], [3.938, 3.41, 9.681], [1.222, 7.476, 7.725], [6.362, 3.542, 5.401], [3.753, 7.246, 6.825], [2.174, 0.802, 6.615], [4.102, 6.5, 11.57], [5.979, 4.816, 6.331], [10.334, 9.829, 8.21], [5.356, 10.391, 7.5], [4.13, 4.898, 8.927], [1.809, 9.721, 6.587], [2.656, 6.122, 12.194], [3.635, 2.601, 11.052], [3.577, 0.885, 5.795], [9.426, 0.991, 10.202], [3.736, 4.603, 19.302], [10.485, 8.79, 11.923], [8.545, 7.534, 8.18], [7.598, 5.511, 21.999], [0.703, 4.852, 18.85], [2.346, 6.63, 22.296], [2.062, 0.232, 16.547], [6.352, 6.029, 15.245], [9.348, 1.378, 22.297], [9.007, 2.898, 17.789], [7.596, 8.037, 21.807], [4.722, 10.288, 15.844], [4.096, 4.046, 23.396], [4.088, 2.79, 21.813], [5.847, 8.003, 23.759], [2.346, 1.381, 22.297], [2.191, 9.511, 20.108], [5.849, 6.629, 22.291], [4.096, 9.295, 23.394], [2.349, 5.196, 23.826], [9.34, 6.276, 16.379], [9.434, 0.623, 15.457], [0.594, 8.036, 21.81], [7.437, 7.867, 19.485], [2.467, 2.398, 16.48], [4.257, 2.707, 19.69], [5.85, 5.194, 23.82], [0.595, 2.787, 21.815], [9.425, 1.542, 20.129], [9.526, 0.944, 17.458], [5.848, 1.379, 22.296], [9.348, 2.751, 23.768], [2.344, 8.003, 23.765], [5.847, 10.443, 23.822], [2.348, 10.445, 23.824], [4.096, 0.264, 22.004], [7.596, 2.787, 21.812], [5.886, 6.627, 20.18], [7.686, 7.226, 16.102], [7.654, 2.501, 19.536], [0.258, 3.067, 19.735], [2.138, 0.362, 18.628], [9.387, 7.4, 19.88], [0.14, 9.972, 18.504], [0.597, 9.292, 23.394], [7.598, 9.291, 23.393], [9.348, 10.442, 23.824], [5.863, 1.587, 20.218], [2.284, 6.859, 20.094], [0.864, 1.997, 18.022], [3.097, 8.851, 16.216], [7.424, 8.655, 17.558], [7.598, 0.262, 22.006], [2.377, 5.786, 18.17], [5.501, 5.496, 18.61], [9.346, 8.0, 23.762], [0.744, 8.223, 19.538], [7.652, 8.677, 14.714], [7.599, 4.045, 23.392], [6.077, 3.591, 18.734], [9.346, 5.194, 23.822], [5.965, 9.229, 19.646], [0.598, 4.043, 23.399], [2.302, 1.87, 20.157], [5.846, 2.754, 23.764], [3.96, 7.958, 10.962], [0.598, 0.26, 22.004], [0.599, 5.509, 22.006], [2.346, 2.754, 23.769], [9.349, 6.628, 22.292], [4.088, 8.039, 21.81], [8.949, 4.133, 19.913], [4.096, 5.513, 22.005], [4.209, 6.816, 17.912], [7.598, 0.864, 18.12], [4.694, 0.941, 14.223], [10.121, 2.244, 12.446], [6.625, 1.2, 14.445], [3.736, 1.754, 18.036], [9.245, 5.044, 17.974], [5.159, 6.579, 12.829], [3.812, 9.591, 18.104], [5.036, 2.032, 11.845], [9.761, 9.872, 12.92], [5.874, 10.212, 17.718], [2.409, 0.706, 13.567], [8.035, 10.383, 13.994], [6.81, 0.084, 12.071], [6.991, 8.174, 10.313], [0.432, 1.173, 13.931], [2.413, 4.12, 13.973], [4.022, 8.325, 19.745], [2.194, 8.798, 14.417], [5.416, 9.207, 11.062], [1.669, 7.695, 17.668], [1.146, 2.784, 15.026], [2.493, 4.362, 16.794]]}, "structure_after_r2SCAN": {"cell_angstrom": [10.5, 10.5, 29.0], "elements": "O O O O Si O O Si Si Si O O Si O O O O Si Si O O O O O Si Si O Si O O O O O Si Si Si O Si Si Si Si O O O O O O Si O O O O O O O O O O Si Si Si O O Si O O Si O O O Si O O O Hf O O Hf O O O Hf O O Hf O Hf Hf O O O O Hf Hf Hf O O O Hf Hf O O O O O O O Hf Hf Hf Hf O O Hf Hf O O O O Hf O O Hf Hf O Hf O Hf O O O Hf O O O O O O Hf O O O O O Zr O O O In O O O O In O Zr O O In Zr In O Zr O O O", "tags": "0100101111100111011011101001101010000000011100100110101000010000011011102121121212222122211211122112222222111111122211111211211212121212222212111111111111111111111111", "positions_angstrom": [[6.782, 2.084, 7.414], [9.512, 8.55, 10.461], [2.41, 1.189, 8.211], [6.141, 0.869, 5.174], [0.887, 5.949, 12.096], [6.708, 7.78, 6.442], [3.517, 5.439, 14.644], [9.251, 2.357, 11.032], [9.851, 5.051, 9.646], [4.78, 6.394, 14.419], [2.926, 3.424, 12.292], [4.824, 8.987, 5.295], [7.979, 6.825, 6.861], [4.108, 9.722, 12.73], [4.654, 5.736, 10.202], [0.598, 5.413, 10.602], [10.348, 5.186, 8.096], [2.881, 0.295, 9.497], [8.353, 7.589, 9.789], [9.706, 1.882, 7.816], [2.648, 1.338, 10.724], [6.981, 5.995, 17.85], [8.641, 6.028, 10.14], [5.014, 4.557, 7.611], [6.46, 1.491, 11.321], [10.426, 5.354, 6.48], [1.465, 5.712, 6.029], [2.475, 9.539, 12.995], [2.103, 9.402, 9.24], [2.702, 5.34, 8.306], [9.361, 3.56, 9.977], [10.083, 3.88, 5.924], [7.73, 2.387, 11.692], [9.359, 0.531, 8.651], [7.016, 2.098, 5.801], [4.957, 0.007, 5.902], [5.346, 5.989, 5.352], [6.513, 0.741, 8.271], [1.21, 9.049, 7.934], [5.143, 7.518, 5.962], [9.977, 2.309, 6.27], [4.528, 7.794, 15.181], [1.417, 9.356, 11.76], [0.605, 4.983, 13.332], [9.336, 6.486, 5.985], [7.905, 10.429, 8.29], [4.395, 10.291, 9.798], [2.366, 6.455, 7.179], [0.948, 1.643, 5.935], [3.621, 2.463, 14.909], [6.325, 1.356, 9.737], [7.331, 5.355, 7.05], [0.048, 7.293, 12.429], [8.602, 1.874, 5.461], [3.905, 3.436, 9.72], [1.222, 7.476, 7.725], [6.362, 3.542, 5.401], [3.753, 7.246, 6.825], [2.174, 0.802, 6.615], [3.962, 6.476, 11.498], [5.979, 4.816, 6.331], [10.334, 9.829, 8.21], [5.356, 10.391, 7.5], [4.13, 4.898, 8.927], [1.809, 9.721, 6.587], [2.519, 6.075, 12.066], [3.585, 2.626, 11.089], [3.577, 0.885, 5.795], [9.399, 0.954, 10.198], [3.37, 4.394, 18.882], [10.387, 8.77, 11.812], [8.545, 7.534, 8.18], [7.18, 5.214, 21.68], [0.372, 4.564, 18.576], [1.928, 6.333, 21.977], [1.736, -0.078, 16.328], [6.111, 5.802, 15.159], [8.93, 1.082, 21.978], [8.715, 2.705, 17.605], [7.178, 7.74, 21.488], [4.395, 10.252, 15.729], [3.678, 3.75, 23.077], [3.67, 2.493, 21.494], [5.428, 7.706, 23.44], [1.928, 1.084, 21.978], [1.793, 9.203, 19.848], [5.43, 6.332, 21.972], [3.678, 8.999, 23.075], [1.931, 4.899, 23.507], [9.1, 6.128, 16.247], [9.195, 0.461, 15.263], [0.175, 7.74, 21.491], [7.046, 7.601, 19.233], [2.15, 2.025, 16.202], [3.883, 2.522, 19.397], [5.432, 4.898, 23.5], [0.176, 2.49, 21.496], [9.023, 1.269, 19.817], [9.175, 0.717, 17.249], [5.429, 1.082, 21.977], [8.929, 2.455, 23.448], [1.926, 7.706, 23.446], [5.428, 10.146, 23.503], [1.93, 10.148, 23.504], [3.678, -0.033, 21.685], [7.178, 2.49, 21.493], [5.424, 6.343, 19.815], [7.461, 7.075, 15.905], [7.268, 2.305, 19.267], [-0.126, 2.792, 19.43], [1.759, 0.081, 18.406], [9.002, 7.052, 19.594], [-0.245, 9.701, 18.257], [0.178, 8.995, 23.075], [7.179, 8.994, 23.074], [8.929, 10.145, 23.505], [5.456, 1.335, 19.887], [1.888, 6.561, 19.772], [0.512, 1.712, 17.734], [2.878, 8.583, 16.047], [7.156, 8.487, 17.353], [7.179, -0.035, 21.686], [1.97, 5.52, 17.801], [5.115, 5.289, 18.144], [8.928, 7.703, 23.443], [0.348, 7.936, 19.233], [7.505, 8.444, 14.444], [7.18, 3.748, 23.073], [5.707, 3.416, 18.494], [8.928, 4.897, 23.502], [5.582, 8.955, 19.399], [0.179, 3.747, 23.08], [1.902, 1.616, 19.871], [5.428, 2.458, 23.445], [3.787, 7.934, 10.886], [0.179, -0.036, 21.685], [0.181, 5.212, 21.686], [1.927, 2.457, 23.45], [8.931, 6.331, 21.973], [3.67, 7.742, 21.491], [8.591, 3.904, 19.709], [3.678, 5.216, 21.686], [3.777, 6.641, 17.513], [7.216, 0.724, 17.831], [4.525, 0.881, 14.111], [10.297, 2.363, 12.201], [6.458, 1.016, 14.416], [3.368, 1.508, 17.813], [8.888, 4.861, 17.81], [5.001, 6.543, 12.767], [3.46, 9.374, 17.908], [4.998, 2.027, 11.851], [9.627, 9.862, 12.78], [5.522, 10.058, 17.565], [2.249, 0.544, 13.583], [7.828, 10.217, 13.859], [6.682, -0.006, 11.976], [6.896, 8.099, 10.263], [0.223, 1.059, 13.657], [2.207, 4.082, 14.041], [3.635, 8.002, 19.446], [2.136, 8.512, 14.186], [5.315, 9.103, 11.009], [1.29, 7.449, 17.372], [0.858, 2.602, 14.82], [2.098, 4.093, 16.42]]}, "run_times": ["melt and quench of 2 cells with the learned potential PET-MAD, 64 runs (166 atoms): 2,356 to 4,833 s each on 4 vCPUs (AMD EPYC, Intel Xeon).", "r²SCAN relaxation, 128 runs (166 atoms): 92 to 1,070 s each on 16 vCPUs (AMD EPYC, Intel Xeon).", "HSE06 single point, 4 runs (166 atoms): 469 to 972 s each on 16 vCPUs (AMD EPYC, Intel Xeon)."]}